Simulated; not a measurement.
{"formula": "UNCl", "space_group": "P4/nmm", "property": "lattice thermal conductivity", "of": {"temperature_K": 600}, "method": {"name": "the phonons' Boltzmann equation with three-phonon, four-phonon and isotope scattering but none by spins, and wave-like tunnelling between branches, on forces from r²SCAN", "program": "The DFT code, phono3py 4.13 and FourPhonon 1.3, with our own scripts for the force constants", "known_error": "In our test of r²SCAN near 300 K on 7 crystals with such strongly damped phonons, it was typically a factor of 1.4 from the measured value, and mostly too low. None of those was a metal or a magnet, or held hydrogen."}, "notes": ["The conductivity is a mean over directions, for the perfect lattice as it is at 0 K, whether or not that survives to this temperature.", "The force constants were fitted to the forces in 54 randomly displaced supercells, without the long-range forces of Born charges, for which the crystal's gap in r²SCAN is too narrow.", "The strongest bonds set the cubic forces' share, which says little of a loosely held atom.", "The carriers' medians are weighted by the heat that each mode carries, and that of the free path needn't be the product of the other two. These medians follow whichever modes still carry the heat, so more scattering can raise them.", "The carriers' speed along a direction is only its part that way, and the figures that name no direction are of the mean.", "Branches are counted from the lowest at each wavevector.", "The phonons' mesh has 2,025 wavevectors, and a listed mode's share of the heat is that of all its equivalent wavevectors together. The modes nearest Γ also stand for the longer waves that the mesh misses, so their shares, and those of the lowest frequencies, depend on the mesh.", "Tunnelling between branches is in the conductivity, and is left out of the shares of the heat and of the medians.", "The heat capacity and the diffusivity too are the vibrations' alone.", "Wavevectors q are in the reciprocal axes of the conventional cell.", "The vibrations are calculated without spin–orbit coupling, which can shift them with such heavy atoms.", "The remaining notes are on the crystal's structure and ground state.", "A partly filled 5f shell has several states in r²SCAN, and a calculation can end in one that is up to 0.1 eV per atom above the lowest, with another gap and another ranking of the magnetic orders. In our tests against measurement, r²SCAN bound U₂N₃ too strongly, by 0.12 to 0.15 eV per atom, though it had UN's formation energy right.", "The ground state's moments on uranium are the spins alone, without the orbital moments that spin–orbit coupling brings. The real moments on uranium, and their order, may be quite different, or they may vanish.", "r²SCAN puts the filled 5f levels of uranium too high and the empty ones too low, so the real gap may be much wider than r²SCAN's, as it was by 1.5 to 2 eV in our tests of three dioxides.", "r²SCAN can choose the wrong magnetic order, or give one to a crystal that really has none."], "caution": "Some of these results are doubtful; see the notes after them.", "values": {"conductivity_W_per_m_K": 3.0, "conductivity_by_axis_W_per_m_K": {"a": 4.2, "b": 4.2, "c": 0.44}, "isotopically_pure_conductivity_W_per_m_K": 3.0, "conductivity_in_100_nm_grains_W_per_m_K": 2.6, "conductivity_by_axis_within_one_100_nm_grain_W_per_m_K": {"a": 3.8, "b": 3.8, "c": 0.36}, "frequency_below_which_heat_is_carried_in_100_nm_grains_cm-1": {"50%": 119, "90%": 467}, "percent_of_heat_by_the_lowest_three_branches_in_100_nm_grains": 46, "lattice_thermal_diffusivity_mm2_per_s": 1.4, "isochoric_heat_capacity_MJ_per_m3_K": 2.2, "heat_carriers": {"median_free_path_nm": 3.6, "median_speed_km_per_s": 2.5, "median_lifetime_ps": 2.2, "percent_of_heat_capacity_that_carries_half_the_heat": 9.1}, "heat_carriers_along_the_best_direction": {"median_speed_km_per_s": 2.3, "median_lifetime_ps": 2.1, "percent_of_heat_capacity_that_carries_half_the_heat": 5.1}, "heat_carriers_along_the_worst_direction": {"median_speed_km_per_s": 1.0, "median_lifetime_ps": 7.7, "percent_of_heat_capacity_that_carries_half_the_heat": 0.26}, "frequency_below_which_heat_is_carried_cm-1": {"50%": 91, "90%": 456}, "percent_of_heat_by_frequency_cm-1": {"0 to 100": 52, "100 to 200": 16, "200 to 300": 0, "300 to 400": 16, "400 to 500": 9, "500 to 600": 7, "over 600": 1}, "percent_of_heat_by_branch": {"1": 14, "2": 17, "3": 20, "4": 1, "5": 2, "6": 3, "7 to 18": 43}, "modes_that_carry_the_most_heat": [{"branch": 3, "at": "q = (1/15, 0, 0)", "equivalent_wavevectors": 4, "frequency_cm-1": 25, "speed_km_per_s": 4.3, "lifetime_ps": 38, "percent_of_heat": 3.6}, {"branch": 3, "at": "q = (1/15, 0, 1/9)", "equivalent_wavevectors": 8, "frequency_cm-1": 28, "speed_km_per_s": 3.9, "lifetime_ps": 10, "percent_of_heat": 1.3}, {"branch": 2, "at": "q = (1/15, 1/15, 0)", "equivalent_wavevectors": 4, "frequency_cm-1": 20, "speed_km_per_s": 2.5, "lifetime_ps": 48, "percent_of_heat": 1.2}, {"branch": 1, "at": "q = (1/15, 0, 1/9)", "equivalent_wavevectors": 8, "frequency_cm-1": 16, "speed_km_per_s": 2.0, "lifetime_ps": 33, "percent_of_heat": 1.1}, {"branch": 3, "at": "q = (2/15, 1/15, 1/9)", "equivalent_wavevectors": 16, "frequency_cm-1": 57, "speed_km_per_s": 3.9, "lifetime_ps": 4.9, "percent_of_heat": 0.9}, {"branch": 2, "at": "q = (2/15, 1/15, 1/9)", "equivalent_wavevectors": 16, "frequency_cm-1": 35, "speed_km_per_s": 2.7, "lifetime_ps": 9.7, "percent_of_heat": 0.9}, {"branch": 3, "at": "q = (1/15, 1/15, 1/9)", "equivalent_wavevectors": 8, "frequency_cm-1": 39, "speed_km_per_s": 4.3, "lifetime_ps": 6.5, "percent_of_heat": 0.9}, {"branch": 3, "at": "q = (1/15, 1/15, 0)", "equivalent_wavevectors": 4, "frequency_cm-1": 38, "speed_km_per_s": 4.5, "lifetime_ps": 11, "percent_of_heat": 0.9}], "heat_capacity_weighted_anharmonic_linewidth_percent_of_frequency": 5.0, "cubic_forces_at_classical_thermal_displacements_percent_of_harmonic": 16, "four_phonon_percent_of_heat_carrying_phonons_scattering": 11, "tunnelling_percent_of_conductivity": 5}, "structure": {"origin_choice": 2, "cell": {"a": 3.971, "c": 6.904}, "sites": [["U", "2c", 0.25, 0.25, 0.165], ["N", "2a", 0.75, 0.25, 0], ["Cl", "2c", 0.25, 0.25, 0.628]], "relaxed_in": "r²SCAN", "starting_structure": "a measured one from the Crystallography Open Database"}, "ground_state": {"method": "r²SCAN", "program": "dft", "energy_above_hull_meV_per_atom": 0, "magnetic_order": "antiferromagnetic", "kind_of_order_is_decided_in_this_method": false}, "notes_on_the_results": {"notes": ["The forces are those of the antiferromagnetic state that was calculated, at 0 K. Its spins then have less symmetry than the crystal, so the fit averages the force constants over their domains, and misses the harmonic forces by 3.6%. Heat that the spins carry is left out, and so is their scattering of phonons. That scattering would lower the lattice's part, above all where the spins are disordered. In our test at 300 K, MnF₂, MnO and MnTe, and NiO and Fe₂O₃ with a U, came out at 0.7 to 1.4 times their measured conductivities, but Cr₂O₃ at 3.4 times.", "The conductivity would be 14% higher without four-phonon scattering, and 2% lower in the relaxation-time approximation.", "Our own correction for the longest sound waves, which phono3py's mesh samples poorly, gives 5% of the conductivity.", "The grains' walls are taken to scatter every phonon. The conductivity in grains includes 0.15 W/(m K) of tunnelling, which was calculated again with the walls' scattering added to the modes' widths. The values by axis within one grain include tunnelling.", "Tunnelling isn't calculated again for the mean values without four-phonon scattering and with one isotope of each element, but is held at 0.15 W/(m K).", "By the fitted force constants, the lowest optical mode at Γ is 94 cm⁻¹, moving the atoms mostly perpendicular to c, with 86% of its kinetic energy on Cl and 14% on U; and the lowest mode of the waves that double the cell, at Z, is 21 cm⁻¹, moving the atoms mostly perpendicular to c, with 95% of its kinetic energy on U. Under 40 cm⁻¹ the fit can be off by tens of cm⁻¹, and can hide a weak instability. A mode can be low because its atoms are heavy, so these shares needn't show which atom is held most loosely.", "At 600 K its phonons are strongly damped. Heat then also shifts their frequencies, which is left out, and can change the value by a third or more.", "The fitted force constants give no imaginary phonon.", "Its harmonic spectrum, by frozen waves, leaves it unsettled whether any mode is imaginary.", "The remaining notes are on the crystal's structure and ground state.", "The magnetic order is undecided, since a start with parallel spins from this structure ends lower.", "Relaxed from the crystal's structure, a start with parallel spins ends as low or lower, so the magnetic order is in doubt."]}, "run_times": {"this_property": ["Drawing of randomly displaced supercells: 1 s on 4 vCPUs (AMD EPYC).", "r²SCAN single point, 58 runs (spin-polarised): from 52 s (48 atoms, 18 k-points) to 11 min (60 atoms, 3×3×3 k-mesh) on 16 vCPUs (AMD EPYC), summing to 3.2 h.", "phono3py and FourPhonon, phonon Boltzmann transport with three-phonon scattering and randomly sampled four-phonon processes, after a fit of force constants to given forces (6 atoms, 2,025 three-phonon q-points): 3.7 min on 16 vCPUs (AMD EPYC).", "Together these used 52 vCPU-hours."]}}